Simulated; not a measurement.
{"formula": "Mg2B2O5", "space_group": "P2_1/c", "property": "relaxed structure and formation energy", "method": {"name": "r²SCAN", "program": "dft", "known_error": "On oxides and halides in our tests, it missed measured formation enthalpies by 0.07 eV per atom and volumes by 1% on average. Its competing phases and elements may have used any of our builds. Put on one zero, their energies agreed within 0.13 meV per atom in nine of ten, but about one magnetic run in fifty ended in another state."}, "notes": ["A learned potential took the relaxation's first steps, and DFT finished it. No distortion of lower symmetry was looked for, except any that an order of spins or orbitals brings, so the crystal may be unstable against one.", "The hull is built from a list of measured and predicted phases of these elements, in the same method. Most of those were relaxed by a learned potential and then loosely by DFT, which in a few left the potential's cell as it was.", "A label such as Mg1 counts that element's sites, in the structure's order.", "The formation energy is relative to hcp Mg, α-rhombohedral B and O₂ molecules.", "The gap in r²SCAN is typically 20 to 30% too narrow, by our tests."], "values": {"formation_energy_eV_per_atom": -2.85, "energy_above_hull_meV_per_atom": 0, "cohesive_energy_eV_per_atom": 6.18, "band_gap_eV": 6.11, "gap_is_direct": false, "least_direct_gap_eV": 6.16, "density_g_per_cm3": 2.92, "volume_Å3_per_atom": 9.48, "magnetic_order": "none", "dimensions_of_bonding": 3, "is_polar": false, "nearest_neighbours_Å": {"B–O": 1.34, "Mg–O": 1.98}, "neighbours": {"Mg1 and Mg2": "6 O at 1.98 to 2.25 Å [MgO₆ octahedron, uneven bonds, angles 64 to 109°]", "B1 and B2": "3 O at 1.34 to 1.43 Å", "O1, O2 and O3": "1 B at 1.35 to 1.37 Å and 3 Mg at 2.02 to 2.25 Å", "O4": "2 B at 1.42 and 1.43 Å (135° apart) and 1 Mg at 2.12 Å", "O5": "1 B at 1.34 Å and 2 Mg at 1.98 and 2.02 Å"}, "shortest_distances_of_other_pairs_Å": {"Mg–Mg": 3.11}, "lowest_mixture_of_other_formulas": [{"formula": "Mg3(BO3)2", "space_group": "Pnnm", "share_of_atoms": 0.733, "formation_energy_eV_per_atom": -2.884, "structure_is_from": "the Materials Project"}, {"formula": "MgB4O7", "space_group": "Pbca", "share_of_atoms": 0.267, "formation_energy_eV_per_atom": -2.694, "structure_is_from": "the Materials Project"}], "energy_above_that_mixture_meV_per_atom": -17}, "measured": ["Measured at 293 K: a = 9.197 Å, b = 3.123 Å, c = 12.303 Å and β = 104.26° (Guo et al., Acta Crystallographica C, 1995; COD 2004240). The relaxed volume is 0.3% smaller. In the measured cell, the relaxed fractional coordinates put every atom within 0.02 Å of its measured place.", "Measured: density 2.91 g/cm³ (suanite, measured specific gravity).", "Measured: density 2.91 g/cm³ (suanite).", "Measured: volume 9.51 Å³/atom (diffraction)."], "structure": {"cell": {"a": 9.19, "b": 3.112, "c": 12.324, "beta": 104.39}, "sites": [["Mg", "4e", 0.1026, 0.2138, 0.1863], ["Mg", "4e", 0.3546, 0.707, 0.1049], ["B", "4e", 0.1693, 0.1531, 0.4396], ["B", "4e", 0.3569, 0.7254, 0.8407], ["O", "4e", 0.0538, 0.213, 0.3478], ["O", "4e", 0.1801, 0.2218, 0.0465], ["O", "4e", 0.2584, 0.7242, 0.2384], ["O", "4e", 0.3004, 0.5744, 0.9307], ["O", "4e", 0.4952, 0.198, 0.1374]], "relaxed_in": "r²SCAN", "before_relaxation": {"source": "a measured one from the Crystallography Open Database", "space_group": "P2_1/c", "cell": {"a": 9.197, "b": 3.123, "c": 12.303, "beta": 104.26}, "sites": [["Mg", "4e", 0.1023, 0.2133, 0.1858], ["Mg", "4e", 0.356, 0.7039, 0.1053], ["B", "4e", 0.1683, 0.154, 0.4394], ["B", "4e", 0.3573, 0.728, 0.8411], ["O", "4e", 0.0535, 0.209, 0.3478], ["O", "4e", 0.1804, 0.22, 0.0463], ["O", "4e", 0.2582, 0.722, 0.2381], ["O", "4e", 0.3005, 0.574, 0.9307], ["O", "4e", 0.4957, 0.198, 0.137]]}}, "notes_on_the_results": {"notes": ["Through its 6 O, Mg1 shares edges with 6 Mg, and corners with 6 B. Through its 6 O, Mg2 shares edges with 4 Mg and 1 B, and corners with 5 B. Through its 3 O, B1 shares an edge with 1 Mg, and corners with 5 Mg and 1 B (B–O–B 135°). Through its 3 O, B2 shares corners with 6 Mg and 1 B (B–O–B 135°).", "Another structure of this formula, a measured one (COD 2003243) in space group P-1, is level with the crystal, and has nearly the same volume.", "The relaxed crystal is itself among the listed phases, one from the Materials Project, and the Materials Project or the COD lists a sample in its space group.", "No moments survive from a start with parallel spins.", "The band gap is indirect, from a point near k = (0.49, 0.17, 0.05) to Γ. The least direct gap lies at Γ. Here k is in the reciprocal axes of the conventional cell."]}, "run_times": {"relaxation_and_ground_state": ["The learned potential PET-MAD, first guess at the structure, which DFT may not use (36 atoms): 13 s on 4 vCPUs (AMD EPYC).", "r²SCAN single point, 2 runs (36 atoms): 7 s (30 k-points, spin-polarised) and 9 s (120 k-points) on 16 vCPUs (AMD EPYC).", "r²SCAN relaxation (36 atoms, 30 k-points, 5 steps): 9 s on 16 vCPUs (Intel Xeon).", "r²SCAN single point with band energies, 3 runs (36 atoms, 30 k-points): from 8 s (bands at 30 k-points) to 11 s (bands at 69 k-points) on 16 vCPUs (AMD EPYC), summing to 28 s.", "Together these used 15 vCPU-minutes."]}}